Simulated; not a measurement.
{"formula": "W4MoCr5", "space_group": "P4/mmm", "property": "orbital make-up of the electronic states", "method": {"name": "r²SCAN, with Löwdin's projections of the states", "program": "our DFT code", "known_error": "In our tests on 61 crystals, our DFT code and VASP agreed within 0.05 eV on a centre and 1 point on a share nine times in ten, but another choice of orbitals often changes a share by 10 to 60% of itself, and typically moves a centre by 0.1 eV, or by 0.3 for an early metal's d and 0.7 for a metal's p."}, "notes": ["Our DFT code projects the states on free atoms' orbitals, made orthogonal by Löwdin's method, and our own script averages over energy, so counts and shares are approximate.", "A shell's centre is the mean energy of the middle 80% of its filled states, over all its element's atoms, and its marks are the means around their 10% and 90% points. Its count includes its share of the bonds, so a formally empty shell has one too.", "Energies are from the Fermi level, and states are counted down to −17 eV. A shell may have gaps between its marks, so its centre is a mean and needn't be a level. Weight in a distant band can pull a mark far out, and the centre too.", "Densities of states are of both spins, and are converged to about 5%, except beside narrow peaks and in dips. Those at the Fermi level are averaged over about 0.1 eV, so beside a steep edge they take in its tail.", "The rest of the states lies in shells that aren't named, such as most elements' outer s, or in no orbital, as between the atoms. Most metals' empty p shells aren't projected on, so their neighbours' counts and shares take in part of that weight.", "These states are calculated without spin–orbit coupling, which would split W 5d.", "The remaining notes are on the crystal's structure and ground state.", "r²SCAN puts the magnetic metals Cr, Fe and Co too low in energy beside many of their compounds, so one that has been made can seem unstable, most of all where that element is among its competing phases."], "caution": "The crystal's structure or ground state is in some doubt; see the notes after the results.", "structure": {"cell": {"a": 3.008, "c": 15.052}, "sites": [["W", "2g", 0, 0, 0.1998], ["W", "2g", 0, 0, 0.4], ["Mo", "1a", 0, 0, 0], ["Cr", "1d", 0.5, 0.5, 0.5], ["Cr", "2h", 0.5, 0.5, 0.0996], ["Cr", "2h", 0.5, 0.5, 0.2999]], "relaxed_in": "r²SCAN", "starting_structure": "a calculated one from the Alexandria database"}, "values": {"filled_shells": {"W 5d": {"electrons_per_atom": 4.9, "centre_eV": -3.12, "lower_mark_eV": -5.0, "upper_mark_eV": -1.3}, "Mo 4d": {"electrons_per_atom": 5.2, "centre_eV": -2.98, "lower_mark_eV": -4.7, "upper_mark_eV": -1.3}, "Cr 3d": {"electrons_per_atom": 5.2, "centre_eV": -2.31, "lower_mark_eV": -4.5, "upper_mark_eV": -0.8}}, "states_at_the_fermi_level_per_eV_per_atom": 0.44, "mean_states_per_eV_per_atom_in_ranges_from_the_fermi_level": {"−1.5 to 0 eV": 0.81, "−0.3 to 0 eV": 0.42, "0 to 0.3 eV": 0.43, "0 to 1.5 eV": 1.04}, "shares_at_the_fermi_level_percent": {"Cr 3d": 66, "W 5d": 17, "Mo 4d": 5, "the rest": 12}, "states_at_the_fermi_level_per_eV_per_atom_of_its_element": {"W 5d": 0.19, "Mo 4d": 0.24, "Cr 3d": 0.58}}, "ground_state": {"method": "r²SCAN", "program": "our DFT code", "energy_above_hull_meV_per_atom": 154, "magnetic_order": "ferrimagnetic", "kind_of_order_is_decided_in_this_method": false}, "notes_on_the_results": {"notes": ["Within 1.5 eV of the Fermi level the density of states, per eV and atom and averaged over about 0.1 eV, is highest (2.31) at the upper end of that range. Within 1.5 eV of the Fermi level it is lowest (0.41) at −0.15 eV.", "The remaining notes are on the crystal's structure and ground state.", "The magnetic order is undecided, since the lowest states are too close to rank with confidence. DFT often gives a metal weak moments that the real one lacks, so this one's may not be real.", "Spin–orbit coupling takes the ground state's largest spin moment from 0.41 to 0.23 μB."]}, "run_times": {"this_property": ["Our DFT code, r²SCAN single point with density of states, 3 runs (10 atoms, 2,420-point k-mesh for the density of states, spin-polarised): from 64 s (432 k-points) to 2.1 min (1,296 k-points) on 16 vCPUs (AMD EPYC), summing to 4.3 min."]}}